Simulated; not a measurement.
{"formula": "LiZnPO4", "space_group": "Cc", "property": "relaxed structure and ground state", "method": {"name": "r²SCAN+D4", "program": "dft", "in_general": "The crystal is relaxed with density functional theory in a plane-wave PAW code, using r²SCAN+D4, with spin. That is r²SCAN, a meta-GGA functional, with the D4 correction for dispersion forces. DFT starts from a learned potential's guess (PET-MAD or PET-OMat) where that lies near the starting structure, and from the starting structure too where the guess goes far. A few collinear magnetic orders are tried wherever a moment survives, and the relaxation keeps the starting symmetry unless such an order lowers it. All this is at 0 K, for perfectly ordered crystals, without zero-point energy, spin–orbit coupling or a Hubbard U. D4 adds an attraction between pairs of atoms, whose strength goes by their elements, their numbers of neighbours and their estimated charges, and a term for triples. For many elements the pairs' strength can change abruptly with the number of neighbours, which put steps of up to 40 meV per atom in the energies of their measured crystals as we scaled the cells. Such steps turned up with Be, Na, Mg, K, Ca, Cr, Mn, Fe, Co, Ni, Rb, Sr, Tc, Ru, Pd, In, Sn, Cs, Ba, Eu, Re, Os, Tl and Pb, though seldom with some of them. Smaller ones, of up to about 7 meV per atom, also turned up with some of the other elements, most often Mo and W."}, "values": {"volume_Å3_per_atom": 11.76, "density_g_per_cm3": 3.37, "formation_energy_eV_per_atom": -2.361, "band_gap_eV": 5.03, "least_direct_gap_eV": 5.07, "magnetic_order": "none"}, "structure": {"cell": {"a": 17.171, "b": 9.687, "c": 16.977, "beta": 111.11}, "sites": [["Li", "4a", 0, 0.035, 0], ["Li", "4a", 0.0271, 0.4355, 0.4983], ["Li", "4a", 0.0361, 0.3215, 0.7478], ["Li", "4a", 0.0676, 0.2097, 0.249], ["Li", "4a", 0.2465, 0.2882, 0.9987], ["Li", "4a", 0.2806, 0.1895, 0.4985], ["Li", "4a", 0.2866, 0.0723, 0.7483], ["Li", "4a", 0.3169, 0.4589, 0.2492], ["Zn", "4a", 0.1209, 0.2113, 0.6232], ["Zn", "4a", 0.1533, 0.3194, 0.1234], ["Zn", "4a", 0.1619, 0.4345, 0.3727], ["Zn", "4a", 0.1878, 0.0364, 0.8723], ["Zn", "4a", 0.3714, 0.038, 0.1227], ["Zn", "4a", 0.4027, 0.4278, 0.6237], ["Zn", "4a", 0.4096, 0.3127, 0.8727], ["Zn", "4a", 0.4408, 0.2117, 0.3728], ["P", "4a", 0.1885, 0.0341, 0.0607], ["P", "4a", 0.2168, 0.4345, 0.5623], ["P", "4a", 0.2207, 0.3145, 0.8097], ["P", "4a", 0.2517, 0.2141, 0.3113], ["P", "4a", 0.4364, 0.2852, 0.0604], ["P", "4a", 0.4684, 0.1849, 0.5623], ["P", "4a", 0.4725, 0.0651, 0.8093], ["P", "4a", 0.4998, 0.4658, 0.3113], ["O", "4a", 0.0133, 0.1907, 0.825], ["O", "4a", 0.015, 0.2477, 0.6382], ["O", "4a", 0.0443, 0.41, 0.0783], ["O", "4a", 0.0516, 0.3477, 0.3254], ["O", "4a", 0.0771, 0.0271, 0.2987], ["O", "4a", 0.1115, 0.029, 0.5728], ["O", "4a", 0.1379, 0.3471, 0.5469], ["O", "4a", 0.1459, 0.4125, 0.7922], ["O", "4a", 0.1725, 0.2481, 0.2346], ["O", "4a", 0.1739, 0.1901, 0.0452], ["O", "4a", 0.2018, 0.4756, 0.9831], ["O", "4a", 0.2057, 0.0306, 0.4856], ["O", "4a", 0.2057, 0.2162, 0.7344], ["O", "4a", 0.2312, 0.2236, 0.8876], ["O", "4a", 0.2342, 0.4679, 0.1383], ["O", "4a", 0.239, 0.2789, 0.389], ["O", "4a", 0.2629, 0.0574, 0.3254], ["O", "4a", 0.2664, 0.0051, 0.1401], ["O", "4a", 0.293, 0.3398, 0.5784], ["O", "4a", 0.3002, 0.4011, 0.8263], ["O", "4a", 0.3292, 0.2729, 0.298], ["O", "4a", 0.3596, 0.2227, 0.0731], ["O", "4a", 0.3893, 0.0973, 0.5458], ["O", "4a", 0.3971, 0.1618, 0.7921], ["O", "4a", 0.4209, 0.5024, 0.7338], ["O", "4a", 0.424, 0.442, 0.0463], ["O", "4a", 0.4505, 0.2233, 0.9828], ["O", "4a", 0.4566, 0.0336, 0.2341], ["O", "4a", 0.4558, 0.2786, 0.4853], ["O", "4a", 0.4852, 0.0246, 0.3883], ["O", "4a", 0.4849, 0.4708, 0.8881], ["O", "4a", 0.4842, 0.2801, 0.6393]], "relaxed_in": "r²SCAN+D4", "starting_structure": "a measured one from the Crystallography Open Database", "before_relaxation": {"space_group": "Cc", "cell": {"a": 17.266, "b": 9.738, "c": 17.092, "beta": 111.03}, "sites": [["Li", "4a", 0, 0.031, 0], ["Li", "4a", 0.0293, 0.44, 0.4989], ["Li", "4a", 0.0356, 0.319, 0.7464], ["Li", "4a", 0.0679, 0.215, 0.2484], ["Li", "4a", 0.2471, 0.285, 0.9992], ["Li", "4a", 0.2838, 0.191, 0.4938], ["Li", "4a", 0.2854, 0.071, 0.7476], ["Li", "4a", 0.3157, 0.46, 0.2483], ["Zn", "4a", 0.1221, 0.2136, 0.6281], ["Zn", "4a", 0.1544, 0.3172, 0.1271], ["Zn", "4a", 0.1615, 0.4375, 0.3762], ["Zn", "4a", 0.187, 0.0344, 0.8756], ["Zn", "4a", 0.3726, 0.036, 0.1266], ["Zn", "4a", 0.4036, 0.4303, 0.6276], ["Zn", "4a", 0.4088, 0.3107, 0.8759], ["Zn", "4a", 0.4402, 0.2149, 0.3765], ["P", "4a", 0.1895, 0.0307, 0.0626], ["P", "4a", 0.2177, 0.4367, 0.5641], ["P", "4a", 0.2205, 0.3113, 0.8123], ["P", "4a", 0.2504, 0.2164, 0.3139], ["P", "4a", 0.4376, 0.283, 0.0622], ["P", "4a", 0.4686, 0.188, 0.5646], ["P", "4a", 0.4713, 0.0624, 0.8121], ["P", "4a", 0.4988, 0.4687, 0.3136], ["O", "4a", 0.0114, 0.1869, 0.8271], ["O", "4a", 0.0153, 0.2495, 0.6387], ["O", "4a", 0.0448, 0.4043, 0.0798], ["O", "4a", 0.0503, 0.352, 0.3279], ["O", "4a", 0.0768, 0.0291, 0.3028], ["O", "4a", 0.1136, 0.0322, 0.5742], ["O", "4a", 0.1401, 0.3489, 0.5498], ["O", "4a", 0.1464, 0.4101, 0.7956], ["O", "4a", 0.1727, 0.2503, 0.2373], ["O", "4a", 0.1744, 0.1859, 0.0493], ["O", "4a", 0.2001, 0.472, 0.9823], ["O", "4a", 0.2051, 0.033, 0.4848], ["O", "4a", 0.2047, 0.2149, 0.737], ["O", "4a", 0.2314, 0.217, 0.8909], ["O", "4a", 0.2351, 0.465, 0.1395], ["O", "4a", 0.2383, 0.283, 0.3922], ["O", "4a", 0.2611, 0.0607, 0.3275], ["O", "4a", 0.2669, 0.0009, 0.141], ["O", "4a", 0.2934, 0.3449, 0.5796], ["O", "4a", 0.2993, 0.397, 0.8293], ["O", "4a", 0.328, 0.2743, 0.3016], ["O", "4a", 0.361, 0.2195, 0.0747], ["O", "4a", 0.391, 0.1002, 0.5491], ["O", "4a", 0.3967, 0.1595, 0.7953], ["O", "4a", 0.4207, 0.4997, 0.7369], ["O", "4a", 0.4252, 0.4388, 0.0495], ["O", "4a", 0.453, 0.226, 0.9884], ["O", "4a", 0.4561, 0.0346, 0.237], ["O", "4a", 0.4561, 0.277, 0.4912], ["O", "4a", 0.4825, 0.024, 0.3884], ["O", "4a", 0.4821, 0.473, 0.888], ["O", "4a", 0.4835, 0.2826, 0.6402]]}}, "measured": ["The calculation began from the structure of COD 1529902 (Comptes Rendus Hebdomadaires des Seances de l'Academie des Sciences, Serie C, Sciences Chimiques (1966-) 309 199 1989)."], "notes_on_the_results": {"notes": ["Relaxed LiZnPO₄: space group Cc, 112 atoms in the primitive cell, 11.76 Å³ per atom, 3.37 g/cm³", "Neighbours: Li1, Li2, Li5, Li6 and Li8 have 4 O at 1.91 to 2.00 Å [LiO₄ tetrahedron, angles 99 to 129°]. Li3, Li4 and Li7 have 4 O at 1.90 to 1.97 Å [LiO₄ tetrahedron, angles 103 to 116°]. Zn1, Zn2, Zn3, Zn4, Zn5, Zn6, Zn7 and Zn8 have 4 O at 1.92 to 1.97 Å [ZnO₄ tetrahedron, angles 100 to 128°]. P1, P2, P3, P4, P5, P6, P7 and P8 have 4 O at 1.54 to 1.55 Å. O1, O2, O3, O4, O5, O6, O7, O8, O9, O10, O11, O12, O13, O14, O15, O16, O17, O18, O19, O20, O21, O22, O23, O24, O25, O26, O27, O28, O29, O30, O31 and O32 have 1 P at 1.54 to 1.55 Å, 1 Zn at 1.92 to 1.97 Å and 1 Li at 1.90 to 2.00 Å. The shortest Li–Zn distance is 3.05 Å.", "Formation energy: −2.361 eV per atom, from bcc Li (space group Im-3m), hcp Zn (space group P6_3/mmc), black P (space group Cmce; measured enthalpies usually start from red P or else from white P, which lies higher) and O₂ molecules.", "Magnetism: no moments survive from a start with parallel spins.", "Band gap (r²SCAN+D4): 5.03 eV, indirect, from a point near k = (0, 0.43, 0) to Γ. At their nearest, the two edges' k-points lie 0.28 Å⁻¹ apart. The least direct gap is 5.07 eV, at Γ. Here k is in the reciprocal axes of the conventional cell."]}, "run_times": {"this_calculation": ["The learned potential PET-MAD, first guess at the structure, which DFT may not use (112 atoms): 46 s on 4 vCPUs (AMD EPYC).", "r²SCAN+D4 single point, 2 runs (112 atoms): 59 s (32 k-points) and 65 s (15 k-points, spin-polarised) on 16 vCPUs (AMD EPYC).", "r²SCAN+D4 relaxation (112 atoms, 15 k-points, 5 steps): 2.6 min on 16 vCPUs (Intel Xeon).", "r²SCAN+D4 single point with band energies, 2 runs (112 atoms, 15 k-points): 98 s (bands at 13 k-points) and 5.8 min (bands at 33 k-points) on 16 vCPUs (Intel Xeon).", "Together these used 3.3 vCPU-hours."]}}